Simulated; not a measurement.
{"formula": "LaTaO4", "space_group": "P2/c", "property": "band gap", "method": {"name": "HSE06, without phonons or spin–orbit coupling, but for the values that name the coupling", "program": "dft"}, "notes": ["HSE06's band edges were sought on its k-mesh, at points where the ground state's bands lie at or near their edges, and where its own levels pointed to a narrower gap. So a place that symmetry doesn't fix is usually taken from those bands, and is only rough.", "The change that spin–orbit coupling makes to the gap is from HSE06 made self-consistent with it.", "Coordinates of k are in the reciprocal axes of the conventional cell."], "structure": {"cell": {"a": 5.32, "b": 5.721, "c": 5.48, "beta": 96.62}, "sites": [["La", "2e", 0, 0.2339, 0.25], ["Ta", "2f", 0.5, 0.6817, 0.25], ["O", "4g", 0.2599, 0.102, 0.6156], ["O", "4g", 0.28, 0.4375, 0.9941]], "relaxed_in": "r²SCAN", "starting_structure": "a calculated one from the Alexandria database"}, "values": {"band_gap_eV": 5.55, "gap_type": "indirect", "valence_top_at": "Γ", "conduction_bottom_at": "near k = (0.37, 0.5, 0.38)", "least_direct_gap_eV": 5.83, "least_direct_gap_at": "near k = (0.5, 0.5, −0.38)", "band_gap_with_spin_orbit_eV": 5.53, "least_direct_gap_with_spin_orbit_eV": 5.8}, "ground_state": {"method": "r²SCAN", "program": "dft", "energy_above_hull_meV_per_atom": 0, "band_gap_eV": 4.44, "band_gap_with_spin_orbit_eV": 4.42, "magnetic_order": "none"}, "notes_on_the_results": {"on_the_method": {"known_error": "In our tests on 35 oxides of early transition metals to which it gave over 4 eV, HSE06's gap was always wider than the measured one, mostly an edge of absorption, by 1.0 eV on average."}}, "run_times": {"this_property": ["HSE06 single point with band energies, 2 runs (12 atoms): 11 s (24 k-points, bands at 2 k-points) and 15 s (36 k-points, bands at 9 k-points) on 16 vCPUs (AMD EPYC).", "HSE06+SOC single point with band energies (12 atoms, 24 k-points, bands at 2 k-points): 83 s on 16 vCPUs (AMD EPYC).", "Together these used 29 vCPU-minutes."]}}